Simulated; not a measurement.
{"formula": "Zn2GeBr6", "space_group": "C2/c", "property": "band gap", "method": {"name": "HSE06, without phonons or spin–orbit coupling, but for the values that name the coupling", "program": "dft", "known_error": "In our tests on 31 oxides and halides of Zn, Cd, Ga, In, Ge, Sn or Sb, HSE06's gap was nearly always narrower than the measured one, by 0.55 eV on average."}, "notes": ["Coordinates of k are in the reciprocal axes of the conventional cell."], "structure": {"cell": {"a": 14.114, "b": 12.396, "c": 6.624, "beta": 114.05}, "sites": [["Zn", "8f", 0.2027, 0.0933, 0.1201], ["Ge", "4e", 0, 0.7256, 0.25], ["Br", "8f", 0.1118, 0.4219, 0.6756], ["Br", "8f", 0.1294, 0.2507, 0.1982], ["Br", "8f", 0.138, 0.0739, 0.7204]], "relaxed_in": "r²SCAN+rVV10", "starting_structure": "a calculated one from the Alexandria database"}, "values": {"band_gap_eV": 3.6, "gap_type": "direct", "valence_top_at": "zone-boundary point k = (1, 0, 0)", "conduction_bottom_at": "zone-boundary point k = (1, 0, 0)", "least_direct_gap_eV": 3.6, "band_gap_with_spin_orbit_eV": 3.57}, "ground_state": {"method": "r²SCAN+rVV10", "program": "dft", "energy_above_hull_meV_per_atom": 39, "band_gap_eV": 3.03, "magnetic_order": "none"}, "notes_on_the_results": {"notes": ["The gap with spin–orbit coupling is HSE06's, less the 0.03 eV that the coupling takes from the gap in r²SCAN on this structure."]}, "run_times": {"this_property": ["HSE06 single point with band energies (18 atoms, 12 k-points, bands at 5 k-points): 34 s on 16 vCPUs (Intel Xeon).", "r²SCAN single point (18 atoms, 18 k-points): 5 s on 4 vCPUs (AMD EPYC).", "r²SCAN single point (18 atoms, 81 k-points): 10 s on 16 vCPUs (Intel Xeon).", "r²SCAN single point with band energies, 3 runs (18 atoms, 18 k-points): from 8 s (bands at 41 k-points) to 16 s (bands at 68 k-points) on 16 vCPUs (Intel Xeon), summing to 32 s.", "r²SCAN+SOC single point with band energies (18 atoms, 18 k-points, with a search for the band edges over many further k-points): 36 s on 16 vCPUs (Intel Xeon).", "Together these used 30 vCPU-minutes.", "Of these, the runs added for a study of the band edges with spin–orbit coupling (methods run: r²SCAN, r²SCAN+SOC) used 21 vCPU-minutes.", "A calculation may also rest on runs that weren't added for it."]}}